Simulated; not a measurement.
{"formula": "Pt6AgZn10", "space_group": "P-31m", "property": "electric field gradients and quadrupole couplings", "method": {"name": "r²SCAN", "program": "dft", "known_error": "These runs use's own PAW data, which differ from the ground state's."}, "notes": ["The gradients are for atoms at rest. Vzz is the tensor's principal value of largest size. A coupling is the size of eQVzz/h, for the isotope's tabulated quadrupole moment Q (Stone, IAEA, INDC(NDS)-0833, 2021). A site's number counts its element's sites in the structure's order.", "Spin–orbit coupling is left out, which can move the gradients at and beside Pt. In our tests it moved some heavy elements' by next to nothing, and Bi's in Bi₂Se₃ by over half.", "We haven't compared a gradient at Pt with measurement, so the known error doesn't cover it."], "caution": "Some of these results are doubtful; see the notes after them.", "structure": {"cell": {"a": 7.484, "c": 5.197}, "sites": [["Pt", "6k", 0.3648, 0, 0.2004], ["Ag", "1a", 0, 0, 0], ["Zn", "2c", "1/3", "2/3", 0], ["Zn", "2d", "1/3", "2/3", 0.5], ["Zn", "6k", 0.2923, 0, 0.6834]], "relaxed_in": "r²SCAN", "starting_structure": "a calculated one from the Alexandria database"}, "values": {"sites": {"Pt": {"Vzz_1e21_V_per_m2": -13.6, "asymmetry": 0.01, "Vzz_axis": "at 38° to its shortest bond (to Zn)"}, "Ag": {"Vzz_1e21_V_per_m2": 7.61, "asymmetry": 0.0}, "Zn1": {"Vzz_1e21_V_per_m2": 2.86, "asymmetry": 0.0, "isotope": "67Zn", "quadrupole_coupling_size_MHz": 8.44, "highest_NQR_line_MHz": 2.53}, "Zn2": {"Vzz_1e21_V_per_m2": -0.52, "asymmetry": 0.0, "isotope": "67Zn", "quadrupole_coupling_size_MHz": 1.53, "highest_NQR_line_MHz": 0.458}, "Zn3": {"Vzz_1e21_V_per_m2": 2.79, "asymmetry": 0.2, "isotope": "67Zn", "quadrupole_coupling_size_MHz": 8.22, "highest_NQR_line_MHz": 2.45}}}, "ground_state": {"method": "r²SCAN", "program": "dft", "energy_above_hull_meV_per_atom": 81, "magnetic_order": "none"}, "notes_on_the_results": {"notes": ["Among the atoms of Pt, Vzz lies along 3 different directions.", "By Löwdin's projections in the DFT code, Pt's d orbitals hold 9.40 electrons, and dxy + dx²−y² − (dxz + dyz)/2 − dz² is +0.02, with z along the axis of Vzz. These counts move charge from anions to cations, so they compare only between sites with like neighbours, and to about 0.03 electron. A positive imbalance makes Vzz more positive, but uneven p orbitals, which aren't counted, often outweigh it.", "The gradient at Pt is what is left of large parts that cancel.", "At Ag, Zn1, Zn2 and Zn3, a coarser mesh of k-points may change the gradient by up to a quarter, or by 0.04 × 10²¹ V/m² where it is small."]}, "run_times": {"this_property": ["r²SCAN single point with electric field gradients (17 atoms, 768 k-points): 2.1 min on 4 vCPUs (Intel Xeon).", "r²SCAN single point with electric field gradients on a coarser k-mesh as a check (17 atoms, 490 k-points): 2.3 min on 4 vCPUs (Intel Xeon).", "r²SCAN single point (17 atoms, 490 k-points): 46 s on 16 vCPUs (Intel Xeon).", "Together these used 30 vCPU-minutes."]}}